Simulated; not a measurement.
{"formula": "Mg3SiO4F2", "space_group": "Pnma", "property": "spin–orbit splittings at the band edges", "method": {"name": "r²SCAN with spin–orbit coupling", "program": "dft", "known_error": "In our tests on 11 semiconductors with no atom heavier than tellurium, r²SCAN's split-off energies were typically 5% under the measured ones (in Carrier and Wei, arXiv:cond-mat/0403409), while its gaps are usually too narrow, and its spin splittings have had only one test against measurement (Sakano et al., arXiv:1205.3005)."}, "notes": ["The bands, and so the gap, were made self-consistent with spin–orbit coupling, with no atom moved.", "The crystal has an inversion, which with time reversal keeps every level twofold, so no band's spins are split.", "The remaining notes are on the crystal's structure and ground state.", "The gap in r²SCAN is typically 20 to 30% too narrow, by our tests."], "values": {"r²SCAN_gap_without_the_coupling_eV": 6.12, "r²SCAN_gap_with_the_coupling_eV": 6.12, "valence_top_at": "Γ", "conduction_bottom_at": "Γ", "valence_spin_splitting_meV": 0, "valence_spin_splitting_coefficient_α_eV_Å": 0, "conduction_spin_splitting_meV": 0, "conduction_spin_splitting_coefficient_α_eV_Å": 0}, "structure": {"cell": {"a": 10.248, "b": 8.718, "c": 4.707}, "sites": [["Mg", "4c", 0.0933, 0.25, 0.0065], ["Mg", "8d", 0.1328, 0.5698, 0.5101], ["Si", "4c", 0.2802, 0.25, 0.5806], ["O", "4c", 0.279, 0.25, 0.2379], ["O", "4c", 0.4261, 0.25, 0.7227], ["O", "8d", 0.2086, 0.103, 0.7326], ["F", "8d", 0.0332, 0.0846, 0.2733]], "relaxed_in": "r²SCAN", "starting_structure": "a measured one from the Crystallography Open Database"}, "ground_state": {"method": "r²SCAN", "program": "dft", "energy_above_hull_meV_per_atom": 0, "magnetic_order": "none"}, "notes_on_the_results": {"notes": ["Without the coupling, the valence edge at Γ has three levels within 282 meV. With it, the second pair of levels there lies 137 meV lower than the first, and the third 282 meV lower. The closest fit to one threefold level has a split-off energy of under 1 meV. That doesn't count as a value, since unrelated levels can fit so small an energy by chance.", "Without the coupling, the conduction edge isn't a threefold level that lies clear of the other bands, so it gets no split-off energy."]}, "run_times": {"this_property": ["r²SCAN+SOC single point with band energies (40 atoms, 24 k-points, with a search for the band edges over many further k-points): 13 min on 16 vCPUs (AMD EPYC)."]}}